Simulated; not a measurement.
{"guest": "Ag", "face": "C49-TiSi₂(021)", "about": "Ag in place of Ti, from the face inwards. That bears on whether it gathers at the face of a growing film of TiSi2, or is buried in it. The face was cut from the crystal with a = 3.54, b = 13.59, c = 3.57 Å, with Si outermost. By rev-vdW-DF2's static energies this ending would take up more Si even at the film's Si-poor limit, so the real face would probably be partly covered.", "method": "Plane-wave PAW DFT in VASP 6.6.1, with its usual datasets at 450 eV. rev-vdW-DF2 made the structures, from the proposals of the learned potential PET-MAD. RPBE, BEEF-vdW and r²SCAN+rVV10 are single points on those, with all lengths scaled to each one's own lattice. The face is an ideal one, in a small cell with no other defect, and energies are electronic unless they say otherwise. The slab is Ti24Si48, 11.8 Å thick with its lowest 24 atoms held, in a cell of 0.81 nm² by 25.3 Å. Its k-mesh is 2×2 shifted for structures and 4×4 shifted for energies, which are extrapolated from a Gaussian smearing of 0.2 eV, and have a dipole correction. The slab's runs have no spin, and each state was tested for a magnet from one start in rev-vdW-DF2. Against rev-vdW-DF2's, lengths are +0.8% in RPBE, -0.1% in BEEF-vdW, -0.4% in r²SCAN+rVV10. The guest is counted from solid Ag, and the atom that it replaces from solid Ti, which needn't be in equilibrium with this compound.", "search": "One Ti atom was replaced in each of 4 of its planes. At each site, PET-MAD relaxed 32 starts up to 1.5 Å off the site, and DFT the lowest one or two that stayed within 2.4 Å of it and left the other atoms on theirs. Any structure in which whole planes of the film had slid was set aside, even if lower, since these values are for the unfaulted film. The guest may be lower between the atoms, on top of the face, or where a neighbour has filled the site, none of which is sought here, and nor is any barrier.", "known_errors": ["Our check against measurements, mostly quoted ones, had only lone atoms in pure metals, with no halogen and only two on a lattice site. It added the interstitials' zero-point energies. For the deepest H's energy against the enthalpy of solution in the bulk, in 14 cases (H), rev-vdW-DF2 was off by a mean 0.11 eV (24% of their mean size), and by 21% in the changes between them, which met our mark. The first figure is 42% in RPBE, 52% in BEEF-vdW and 23% in r²SCAN+rVV10. For the face's state against the deepest, beside the enthalpy of segregation, in 15 cases (C, S, Si and H), rev-vdW-DF2 was off by a mean 0.29 eV (23% of their mean size), and by 56% in the changes between them, which missed our mark. The first figure is 25% in RPBE, 25% in BEEF-vdW and 30% in r²SCAN+rVV10. Those on a lattice site were off by 0.70 eV (50%) and 0.75 eV (79%), against measurements that we had marked beforehand as weak.", "In random samples, the differences between a case's states and tops moved by a mean 0.01 eV (1% of their mean size) and at most 0.10 eV, in 174 cases, with two more k-points each way in rev-vdW-DF2. Lone atoms' formation energies then moved by a mean 0.01 eV (1% of their mean size) and at most 0.14 eV, in 171 cases. The Bader charges' grid wasn't tested.", "Our DFT code, a second code with its own datasets, differed on the energies between states and tops by a mean 0.02 eV (1% of their mean size) and at most 0.14 eV, in 122 cases, and in r²SCAN+rVV10 by a mean 0.02 eV (1% of their mean size) and at most 0.15 eV, in 122 cases. It didn't repeat the formation energies.", "On lattice sites, a larger slab moved those differences in rev-vdW-DF2 by a mean 0.11 eV (13% of their mean size) and at most 0.53 eV, in 18 cases, and the formation energies by a mean 0.09 eV (5% of their mean size) and at most 0.59 eV, in 20 cases.", "Between the atoms, a larger slab moved those differences in rev-vdW-DF2 by a mean 0.08 eV (4% of their mean size) and at most 0.37 eV, in 9 cases, and the formation energies by a mean 0.05 eV (4% of their mean size) and at most 0.20 eV, in 9 cases.", "With three times the starts, on the same potential, 1 of 119 states and 1 of 15 tops were new or over 0.05 eV lower."], "sites": [{"site_under_the_outermost_atoms_Å": 1.0, "the_guest_lies": "beside or over the vacancy, rather than in it", "formation_energy_eV": {"rev-vdW-DF2": 2.45, "RPBE": 2.3, "BEEF-vdW": 2.46, "r²SCAN+rVV10": 2.78, "range": "0.48 eV, 19% of their mean size", "signs": "agree"}, "energy_over_that_at_4.5_Å_eV": {"rev-vdW-DF2": -1.68, "RPBE": -1.77, "BEEF-vdW": -1.92, "r²SCAN+rVV10": -1.7, "range": "0.24 eV, 14% of their mean size", "signs": "agree"}, "in_rev-vdW-DF2": {"move_off_the_site_Å": 1.7, "height_over_the_clean_face's_outermost_atoms_Å": 0.37, "nearest_neighbours_Å": {"Si": [2.49, 2.5, 2.76, 2.91]}, "bader_charge_e": -0.18, "largest_move_of_a_film_atom_Å": 0.48, "it_and_its_neighbours_Å": "Ag 0.00 0.00 0.37; Si 1.42 -2.01 0.01; Si -1.52 1.91 -0.16; Si -1.63 -0.13 -1.85; Si 2.83 0.54 -0.01"}}, {"site_under_the_outermost_atoms_Å": 1.3, "the_guest_lies": "beside or over the vacancy, rather than in it", "formation_energy_eV": {"rev-vdW-DF2": 2.51, "RPBE": 2.37, "BEEF-vdW": 2.58, "r²SCAN+rVV10": 2.79, "range": "0.42 eV, 16% of their mean size", "signs": "agree"}, "energy_over_that_at_4.5_Å_eV": {"rev-vdW-DF2": -1.61, "RPBE": -1.7, "BEEF-vdW": -1.8, "r²SCAN+rVV10": -1.69, "range": "0.19 eV, 11% of their mean size", "signs": "agree"}, "in_rev-vdW-DF2": {"move_off_the_site_Å": 1.41, "height_over_the_clean_face's_outermost_atoms_Å": 0.1, "nearest_neighbours_Å": {"Si": [2.54, 2.54, 2.65, 2.65]}, "bader_charge_e": -0.16, "largest_move_of_a_film_atom_Å": 0.24, "it_and_its_neighbours_Å": "Ag 0.00 0.00 0.10; Si -2.44 -0.71 0.08; Si -0.19 2.53 0.08; Si 2.59 0.35 -0.32; Si 0.59 -2.55 -0.31"}}, {"site_under_the_outermost_atoms_Å": 4.2, "the_guest_lies": "in the site", "formation_energy_eV": {"rev-vdW-DF2": 4.3, "RPBE": 4.25, "BEEF-vdW": 4.48, "r²SCAN+rVV10": 4.72, "range": "0.47 eV, 11% of their mean size", "signs": "agree"}, "energy_over_that_at_4.5_Å_eV": {"rev-vdW-DF2": 0.18, "RPBE": 0.17, "BEEF-vdW": 0.1, "r²SCAN+rVV10": 0.24, "range": "0.14 eV, 81% of their mean size", "signs": "agree"}, "in_rev-vdW-DF2": {"move_off_the_site_Å": 0.23, "height_over_the_clean_face's_outermost_atoms_Å": -4.03, "nearest_neighbours_Å": {"Si": [2.57, 2.58, 2.62, 2.7, 2.71, 2.73, 2.73, 2.78, 3.06, 3.06]}, "bader_charge_e": -0.22, "largest_move_of_a_film_atom_Å": 0.15, "it_and_its_neighbours_Å": "Ag 0.00 0.00 -4.03; Si 1.02 1.53 -2.23; Si -1.07 -1.50 -2.23; Si -2.10 1.45 -3.42; Si -0.32 2.46 -5.11; Si -2.42 -0.57 -5.11; Si 2.28 0.57 -5.41; Si 0.27 -2.34 -5.41; Si -0.62 0.42 -6.71; Si 2.88 0.19 -3.04; Si 0.83 -2.77 -3.04"}}, {"site_under_the_outermost_atoms_Å": 4.5, "the_guest_lies": "in the site", "formation_energy_eV": {"rev-vdW-DF2": 4.12, "RPBE": 4.07, "BEEF-vdW": 4.38, "r²SCAN+rVV10": 4.48, "range": "0.41 eV, 10% of their mean size", "signs": "agree"}, "in_rev-vdW-DF2": {"move_off_the_site_Å": 0.76, "height_over_the_clean_face's_outermost_atoms_Å": -3.71, "nearest_neighbours_Å": {"Si": [2.48, 2.48, 2.55, 2.55, 2.6, 2.78]}, "bader_charge_e": -0.35, "largest_move_of_a_film_atom_Å": 0.63, "it_and_its_neighbours_Å": "Ag 0.00 0.00 -3.71; Si -2.30 -0.66 -3.09; Si -0.19 2.39 -3.09; Si 0.36 -2.51 -3.43; Si 2.48 0.56 -3.43; Si 0.58 -0.40 -1.21; Si 1.98 -1.37 -5.09"}}], "run_times": ["rev-vdW-DF2 single points on a crystal at several volumes in VASP, 3 runs (1 to 6 atoms): 347 to 1,139 s each on 16 vCPUs (AMD EPYC).", "RPBE single points on a crystal at several volumes in VASP, 3 runs (1 to 6 atoms): 27 to 303 s each on 16 vCPUs (AMD EPYC, Intel Xeon).", "BEEF-vdW single points on a crystal at several volumes in VASP, 3 runs (1 to 6 atoms): 414 to 1,017 s each on 16 vCPUs (AMD EPYC).", "r²SCAN+rVV10 single points on a crystal at several volumes in VASP, 3 runs (1 to 6 atoms): 118 to 1,072 s each on 16 vCPUs (AMD EPYC).", "a search with the learned potential PET-MAD, 5 runs (72 atoms): 45 to 86 s each on 16 vCPUs (AMD EPYC, Intel Xeon).", "rev-vdW-DF2 relaxation of a slab in VASP, with the learned potential PET-MAD choosing the steps, 8 runs (72 atoms): 400 to 1,851 s each on 16 vCPUs (AMD EPYC, Intel Xeon).", "rev-vdW-DF2 single point on a slab in VASP, with Bader's charges by critic2, 6 runs (72 atoms): 813 to 1,173 s each on 16 vCPUs (AMD EPYC, Intel Xeon).", "RPBE, BEEF-vdW and r²SCAN+rVV10 single points on a slab in VASP, 5 runs (72 atoms): 3,020 to 6,454 s each on 16 vCPUs (AMD EPYC, Intel Xeon).", "rev-vdW-DF2 test for spin in VASP, 5 runs (72 atoms): 643 to 1,199 s each on 16 vCPUs (AMD EPYC, Intel Xeon)."]}